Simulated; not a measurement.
{"formula": "Ti2Ni5Ir", "space_group": "Pbam", "property": "orbital make-up of the electronic states", "method": {"name": "r²SCAN, with Löwdin's projections of the states", "program": "our DFT code", "known_error": "In our tests on 61 crystals, our DFT code and VASP agreed within 0.05 eV on a centre and 1 point on a share nine times in ten, but another choice of orbitals often changes a share by 10 to 60% of itself, and typically moves a centre by 0.1 eV, or by 0.3 for an early metal's d and 0.7 for a metal's p."}, "notes": ["Our DFT code projects the states on free atoms' orbitals, made orthogonal by Löwdin's method, and our own script averages over energy, so counts and shares are approximate.", "A shell's centre is the mean energy of the middle 80% of its filled states, over all its element's atoms, and its marks are the means around their 10% and 90% points. Its count includes its share of the bonds, so a formally empty shell has one too.", "Energies are from the Fermi level, and states are counted down to −12 eV, or −17 for Ti 3d. A shell may have gaps between its marks, so its centre is a mean and needn't be a level. Weight in a distant band can pull a mark far out, and the centre too.", "Densities of states are of both spins, and are converged to about 5%, except beside narrow peaks and in dips. Those at the Fermi level are averaged over about 0.1 eV, so beside a steep edge they take in its tail.", "The rest of the states lies in shells that aren't named, such as most elements' outer s, or in no orbital, as between the atoms. Most metals' empty p shells aren't projected on, so their neighbours' counts and shares take in part of that weight.", "These states are calculated without spin–orbit coupling, which would split Ir 5d."], "caution": "The crystal's structure or ground state is in some doubt; see the notes after the results.", "values": {"filled_shells": {"Ti 3d": {"electrons_per_atom": 2.9, "centre_eV": -2.79, "lower_mark_eV": -5.0, "upper_mark_eV": -0.8}, "Ni 3d": {"electrons_per_atom": 8.8, "centre_eV": -2.06, "lower_mark_eV": -3.8, "upper_mark_eV": -0.7}, "Ir 5d": {"electrons_per_atom": 8.1, "centre_eV": -3.49, "lower_mark_eV": -5.2, "upper_mark_eV": -0.9}}, "states_at_the_fermi_level_per_eV_per_atom": 0.54, "mean_states_per_eV_per_atom_in_ranges_from_the_fermi_level": {"−1.5 to 0 eV": 1.53, "−0.3 to 0 eV": 0.84, "0 to 0.3 eV": 0.3, "0 to 1.5 eV": 0.79}, "shares_at_the_fermi_level_percent": {"Ni 3d": 74, "Ir 5d": 12, "Ti 3d": 7, "the rest": 7}, "states_at_the_fermi_level_per_eV_per_atom_of_its_element": {"Ti 3d": 0.16, "Ni 3d": 0.63, "Ir 5d": 0.53}}, "structure": {"cell": {"a": 5.153, "b": 10.286, "c": 3.604}, "sites": [["Ti", "4g", 0.2499, 0.3734, 0], ["Ni", "2b", 0, 0, 0.5], ["Ni", "4g", 0.2412, 0.1286, 0], ["Ni", "4h", 0.0077, 0.752, 0.5], ["Ir", "2d", 0, 0.5, 0.5]], "relaxed_in": "r²SCAN", "starting_structure": "a calculated one from the Alexandria database"}, "ground_state": {"method": "r²SCAN", "program": "our DFT code", "energy_above_hull_meV_per_atom": 6, "magnetic_order": "ferromagnetic", "kind_of_order_is_decided_in_this_method": false}, "notes_on_the_results": {"notes": ["Within 1.5 eV of the Fermi level the density of states, per eV and atom and averaged over about 0.1 eV, is highest (2.57) at −1.35 eV. Within 1.5 eV of the Fermi level it is lowest (0.056) at +0.50 eV.", "The remaining notes are on the crystal's structure and ground state.", "The magnetic order is undecided, since no order with opposed spins was tried. DFT often gives a metal weak moments that the real one lacks, so this one's may not be real."]}, "run_times": {"this_property": ["Our DFT code, r²SCAN single point with density of states (16 atoms, 280 k-points, 1,638-point k-mesh for the density of states, spin-polarised): 3.0 min on 16 vCPUs (AMD EPYC)."]}}